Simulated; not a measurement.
{"material": "LaPd₃ on AlP(110)", "family": "metallic compounds on III–V and II–VI semiconductors", "design": {"semiconductor": "AlP", "face": "(110)", "contact": "LaPd3"}, "name": "LaPd₃ on AlP(110)", "semiconductor": "AlP", "semiconductor_face": "(110)", "contact": "LaPd3", "contact_structure": "relaxed from COD 1523422", "contact_space_group": "Pm-3m", "spin": "none, so any magnetic order is left out", "terminating_element": null, "segregated_element": null, "method": "Periodic cells of alternating semiconductor and contact, each with two interfaces and its own orientation of the contact, which takes the strain. The learned potential PET-MAD chose each cell's endings and arrangement. Our DFT code then relaxed all but the semiconductor's middle in r²SCAN (PAW, 480 eV). A barrier joins r²SCAN's Fermi level to the bulk's HSE06 band edges through the electrostatic potential in that middle, with spin–orbit coupling in the valence edge. It and the interface energy are means of the cell's two interfaces. The interface energy is against the bulk semiconductor and the strained contact, whose strain energy is the learned potential's, at the chemical potentials given, which are in the middle of any range that is left free, and against the pure element for any added atoms. That with no reservoir has each cell at the potentials that favour it least, of those that the two crystals allow. A relaxation has settled once its forces are under 0.12 eV/Å and the next step promises under 0.03 eV, or once they are under 0.35 eV/Å and two steps have gained under 0.03 eV.", "check_against_measurements": {"summary": "This method failed its comparison with measurements on such contacts. Against 47 published barriers of cleanly laid contacts on III–V crystals, nearly all pure metals and two on an antimony-covered face, it was 0.30 eV off (root mean square), and 0.19 eV too low on average. The difference between two contacts on one crystal was 0.22 eV off, which is worse than the 0.17 eV of predicting none, though the difference between two semiconductors under one metal did beat that. These compounds, the ordered alloys and interface energies are unchecked. So these values are this method's, and aren't known to be a real contact's.", "properties": {}}, "notes": ["every interface is clean and at 0 K; the search lets the outer 3 to 4 Å of each crystal mix, which for a reactive metal can take up most or all of the contact, as that may be only 11 Å thick", "the search is short and can miss the lowest arrangement, and the barriers have no image lowering or band bending", "the k-mesh is shifted to leave out the zone's centre, so states at a band's very edge aren't sampled; a negative barrier means that the Fermi level lies in the band, and its size is rough", "VASP supplied the band edges' small steps from the k-mesh to the true extrema, and the spin–orbit shift"], "caution": "Some of these results are doubtful; see the notes after them.", "electron_barrier_eV": 0.76, "hole_barrier_eV": 1.5, "hse06_band_gap_eV": 2.26, "interface_energy_J_per_m2": 0.46, "interface_energy_with_no_reservoir_J_per_m2": 0.64, "values_are": "means over the cells", "cells_without_a_result": 0, "barrier_standard_error_eV": 0.17, "barrier_standard_error_is": "from these cells' scatter", "chemical_potentials_against_the_elements_eV": {"Al": -0.75, "P": -0.75, "La": -1.66, "Pd": -0.55}, "cells": [{"contact_face": "(100)", "contact_strains_percent": [3.0, -2.9], "area_angstrom2": 105.9, "formula": "Al68La25P69Pd72", "electron_barrier_eV": 0.93, "hole_barrier_eV": 1.32, "interface_energy_J_per_m2": 0.63, "rough_electron_barriers_at_the_semiconductors_upper_and_lower_faces_from_the_field_in_its_middle_eV": [1.09, 0.78], "k_mesh": [4, 2, 1], "largest_force_eV_per_angstrom": 0.051, "relaxation_settled": true, "thickest_mixed_layer_angstrom": 2.4, "contact_atoms": 97, "contact_atoms_over_3.6_angstrom_from_the_semiconductors": 65, "structure_from_the_learned_potential": {"lattice_angstrom": [[-7.738, 5.472, 0.0], [-3.869, -10.944, 0.0], [-2.552, 0.792, 43.616]], "species": ["Pd", "Pd", "Pd", "Pd", "Pd", "La", "La", "Pd", "La", "La", "La", "La", "Pd", "Pd", "Al", "Pd", "Pd", "Pd", "Pd", "Pd", "Al", "Pd", "Pd", "P", "Al", "Pd", "Al", "P", "Al", "P", "P", "P", "Pd", "La", "Al", "P", "P", "P", "P", "P", "Al", "Al", "Al", "Al", "P", "Al", "Al", "Al", "Al", "Al", "P", "P", "P", "P", "Al", "P", "Al", "P", "Al", "P", "Al", "P", "Al", "P", "Al", "P", "Al", "P", "Al", "P", "Al", "P", "Al", "P", "Al", "P", "Al", "P", "Al", "P", "Al", "P", "Al", "P", "Al", "P", "Al", "P", "Al", "P", "Al", "P", "Al", "P", "Al", "P", "Al", "P", "Al", "P", "Al", "P", "Al", "P", "Al", "P", "Al", "P", "Al", "P", "Al", "P", "Al", "P", "Al", "P", "Al", "P", "Al", "P", "Al", "P", "Al", "P", "P", "P", "P", "P", "P", "Al", "Al", "Al", "Al", "Al", "Al", "Al", "Al", "P", "Al", "Al", "P", "P", "P", "P", "P", "Al", "P", "Al", "Al", "Al", "P", "P", "Al", "P", "Al", "Al", "Pd", "P", "Al", "P", "P", "P", "La", "La", "La", "La", "La", "Pd", "Pd", "Pd", "La", "Pd", "Pd", "Pd", "Pd", "Pd", "Pd", "Pd", "Pd", "Pd", "Pd", "Pd", "Pd", "Pd", "Pd", "Pd", "La", "La", "La", "La", "La", "La", "Pd", "Pd", "Pd", "Pd", "Pd", "Pd", "Pd", "Pd", "Pd", "Pd", "Pd", "Pd", "Pd", "Pd", "Pd", "Pd", "Pd", "Pd", "La", "La", "La", "La", "La", "La", "Pd", "Pd", "Pd", "Pd", "Pd", "Pd", "Pd", "Pd", "Pd", "Pd", "Pd", "Pd", "Pd", "Pd", "Pd", "Pd", "Pd", "Pd"], "cartesian_positions_angstrom": [[-9.567, -0.063, -16.012], [-5.659, -7.263, -15.923], [-7.596, 5.421, -15.784], [-7.573, -3.678, -15.654], [-3.76, -1.798, -15.58], [-8.48, -6.313, -15.47], [-4.667, -4.59, -15.5], [-5.644, 1.862, -15.476], [-8.739, 2.584, -15.405], [-2.621, 0.953, -15.39], [-6.804, -0.982, -15.207], [-10.486, -2.746, -15.352], [-6.808, 3.829, -13.65], [-4.645, -0.04, -13.509], [-5.579, -7.328, -13.469], [-3.973, -9.95, -13.134], [-8.481, -2.858, -13.089], [-2.026, -5.563, -13.214], [-7.183, 1.115, -12.929], [-6.615, -4.901, -13.026], [-4.91, 2.271, -12.982], [-3.949, -3.296, -12.944], [-2.154, -1.085, -12.904], [-4.238, -5.55, -12.334], [-9.309, -5.062, -12.255], [-2.596, 1.846, -12.064], [-1.552, -3.337, -11.945], [-7.943, -0.905, -11.867], [-6.195, -2.692, -11.735], [-7.93, 4.524, -11.709], [-7.481, -6.828, -11.709], [-4.163, -1.26, -11.65], [-5.912, 3.417, -11.095], [-3.435, -8.007, -11.082], [-3.993, -5.041, -9.86], [-5.816, 1.463, -9.693], [-1.879, 1.365, -9.709], [-1.912, -3.967, -9.678], [-6.009, -3.907, -9.648], [-9.574, -4.37, -9.638], [-3.892, 0.082, -9.657], [-7.737, 0.089, -9.674], [-7.604, -5.669, -9.587], [-7.772, 5.377, -9.48], [-3.862, -6.795, -8.015], [-9.634, -2.74, -7.806], [-5.767, -8.247, -7.771], [-5.789, 2.675, -7.703], [-1.969, -2.692, -7.699], [-5.842, -2.657, -7.679], [-7.767, -1.313, -7.749], [-3.889, -1.324, -7.735], [-7.697, -6.928, -7.64], [-7.73, 4.028, -7.605], [-3.853, 0.016, -5.786], [-5.79, -4.112, -5.815], [-7.732, -5.461, -5.791], [-5.803, 1.342, -5.764], [-7.726, 5.486, -5.765], [-1.965, -4.113, -5.809], [-3.867, -5.509, -5.874], [-1.902, 1.378, -5.802], [-7.758, 0.016, -5.788], [-9.672, -4.074, -5.841], [-5.804, -8.208, -3.869], [-3.869, -1.368, -3.869], [-5.804, -2.736, -3.869], [-7.738, -6.84, -3.869], [-9.673, -2.736, -3.869], [-7.738, 4.104, -3.869], [-1.935, -2.736, -3.869], [-3.869, -6.84, -3.869], [-5.804, 2.736, -3.869], [-7.738, -1.368, -3.869], [-3.869, -5.472, -1.935], [-1.935, 1.368, -1.935], [-3.869, 0.0, -1.935], [-5.804, -4.104, -1.935], [-7.738, 0.0, -1.935], [-9.673, -4.104, -1.935], [-7.738, 5.472, -1.935], [-1.935, -4.104, -1.935], [-7.738, -5.472, -1.935], [-5.804, 1.368, -1.935], [-1.935, -2.736, 0.0], [-3.869, -6.84, 0.0], [-5.804, -8.208, 0.0], [-3.869, -1.368, 0.0], [-5.804, 2.736, 0.0], [-7.738, -1.368, 0.0], [-9.673, -2.736, 0.0], [-7.738, 4.104, 0.0], [-5.804, -2.736, 0.0], [-7.738, -6.84, 0.0], [-7.738, 5.472, 1.935], [-1.935, -4.104, 1.935], [-3.869, -5.472, 1.935], [-1.935, 1.368, 1.935], [-7.738, -5.472, 1.935], [-5.804, 1.368, 1.935], [-7.738, 0.0, 1.935], [-9.673, -4.104, 1.935], [-3.869, 0.0, 1.935], [-5.804, -4.104, 1.935], [-9.673, -2.736, 3.869], [-7.738, 4.104, 3.869], [-1.935, -2.736, 3.869], [-3.869, -6.84, 3.869], [-5.804, -2.736, 3.869], [-7.738, -6.84, 3.869], [-5.804, 2.736, 3.869], [-7.738, -1.368, 3.869], [-5.804, -8.208, 3.869], [-3.869, -1.368, 3.869], [-7.738, -0.008, 5.809], [-9.682, -4.106, 5.805], [-7.748, 5.464, 5.821], [-1.93, -4.107, 5.804], [-3.874, 0.001, 5.799], [-5.804, -4.113, 5.794], [-7.745, -5.469, 5.797], [-5.81, 1.364, 5.793], [-3.868, -5.476, 5.815], [-1.938, 1.371, 5.816], [-3.879, -1.396, 7.711], [-7.751, -6.848, 7.716], [-7.739, -1.375, 7.74], [-3.871, -6.844, 7.762], [-7.742, 4.128, 7.782], [-5.819, 2.748, 7.711], [-9.666, -2.735, 7.74], [-1.928, -2.747, 7.745], [-5.823, -2.766, 7.737], [-5.812, -8.21, 7.76], [-3.894, -0.007, 9.612], [-7.805, -5.518, 9.664], [-7.726, -0.028, 9.697], [-5.823, 1.372, 9.622], [-3.898, -5.5, 9.717], [-7.685, 5.513, 9.74], [-5.859, -4.18, 9.656], [-1.944, -4.118, 9.689], [-1.937, 1.356, 9.706], [-9.637, -4.032, 9.712], [-3.935, -1.493, 11.507], [-1.794, -2.549, 11.465], [-7.896, -6.962, 11.563], [-5.91, -2.768, 11.536], [-9.548, -2.607, 11.638], [-6.065, 2.611, 11.652], [-3.888, -6.915, 11.712], [-7.696, 4.309, 11.735], [-5.943, -8.303, 11.688], [-7.646, -1.191, 11.754], [-4.707, 0.283, 12.77], [-3.592, -5.089, 13.185], [-7.022, 0.73, 13.226], [-1.564, -3.791, 13.42], [-7.924, -5.634, 13.488], [-5.727, -4.22, 13.46], [-2.633, 1.222, 13.568], [-9.524, -3.812, 13.641], [-7.483, 5.163, 14.783], [-3.479, -1.98, 15.13], [-5.316, -7.43, 15.235], [-9.09, -0.391, 15.447], [-5.166, 1.898, 15.433], [-8.272, 2.464, 15.533], [-6.159, -0.88, 15.635], [-4.341, -4.751, 15.616], [-7.312, -3.669, 15.747], [-10.27, -2.974, 15.763], [-8.188, -6.429, 15.839], [-2.365, 0.713, 15.856], [-6.417, 3.558, 17.456], [-2.459, -3.813, 17.484], [-1.426, -1.177, 17.5], [-3.4, -6.538, 17.571], [-5.248, -2.829, 17.583], [-7.263, 0.806, 17.592], [-4.349, -9.292, 17.59], [-4.324, -0.134, 17.598], [-6.185, -5.621, 17.645], [-7.172, -8.317, 17.657], [-9.291, -4.703, 17.692], [-8.22, -1.906, 17.75], [-3.362, -1.958, 19.671], [-9.231, -0.074, 19.723], [-7.238, -3.808, 19.756], [-5.281, -7.456, 19.714], [-11.154, -5.62, 19.664], [-5.33, 1.698, 19.661], [-2.418, 0.752, 19.699], [-8.227, 2.598, 19.694], [-6.285, -1.041, 19.724], [-4.351, -4.68, 19.714], [-10.15, -2.847, 19.743], [-8.225, -6.529, 19.696], [-1.454, -1.054, 21.793], [-7.251, 0.791, 21.794], [-5.296, -2.867, 21.815], [-3.389, -6.488, 21.815], [-9.196, -4.709, 21.782], [-7.259, -8.356, 21.788], [-4.351, -0.135, 21.796], [-2.423, -3.763, 21.827], [-8.224, -1.931, 21.785], [-6.276, -5.617, 21.812], [-4.348, -9.269, 21.789], [-6.285, 3.51, 21.781], [-3.37, -1.956, 23.935], [-9.158, -0.129, 23.934], [-7.276, -3.76, 23.863], [-5.307, -7.446, 23.872], [-11.142, -5.621, 23.886], [-5.335, 1.687, 23.913], [-2.418, 0.754, 23.894], [-8.217, 2.594, 23.904], [-6.298, -1.018, 23.883], [-4.33, -4.683, 23.94], [-10.156, -2.864, 23.822], [-8.241, -6.529, 23.877], [-1.422, -1.095, 26.042], [-7.277, 0.806, 26.129], [-5.411, -2.791, 25.948], [-3.304, -6.607, 25.958], [-9.231, -4.621, 25.9], [-7.202, -8.37, 25.948], [-4.391, -0.138, 26.021], [-2.288, -3.791, 26.063], [-8.215, -1.907, 26.062], [-6.303, -5.63, 25.88], [-4.346, -9.248, 26.001], [-6.353, 3.503, 26.008]]}, "structure_relaxed_in_r2scan": {"lattice_angstrom": [[-7.738, 5.472, 0.0], [-3.869, -10.944, 0.0], [-2.608, 0.761, 43.619]], "species": ["Pd", "Pd", "Pd", "Pd", "Pd", "La", "La", "Pd", "La", "La", "La", "La", "Pd", "Pd", "Al", "Pd", "Pd", "Pd", "Pd", "Pd", "Al", "Pd", "Pd", "P", "Al", "Pd", "Al", "P", "Al", "P", "P", "P", "Pd", "La", "Al", "P", "P", "P", "P", "P", "Al", "Al", "Al", "Al", "P", "Al", "Al", "Al", "Al", "Al", "P", "P", "P", "P", "Al", "P", "Al", "P", "Al", "P", "Al", "P", "Al", "P", "Al", "P", "Al", "P", "Al", "P", "Al", "P", "Al", "P", "Al", "P", "Al", "P", "Al", "P", "Al", "P", "Al", "P", "Al", "P", "Al", "P", "Al", "P", "Al", "P", "Al", "P", "Al", "P", "Al", "P", "Al", "P", "Al", "P", "Al", "P", "Al", "P", "Al", "P", "Al", "P", "Al", "P", "Al", "P", "Al", "P", "Al", "P", "Al", "P", "Al", "P", "Al", "P", "P", "P", "P", "P", "P", "Al", "Al", "Al", "Al", "Al", "Al", "Al", "Al", "P", "Al", "Al", "P", "P", "P", "P", "P", "Al", "P", "Al", "Al", "Al", "P", "P", "Al", "P", "Al", "Al", "Pd", "P", "Al", "P", "P", "P", "La", "La", "La", "La", "La", "Pd", "Pd", "Pd", "La", "Pd", "Pd", "Pd", "Pd", "Pd", "Pd", "Pd", "Pd", "Pd", "Pd", "Pd", "Pd", "Pd", "Pd", "Pd", "La", "La", "La", "La", "La", "La", "Pd", "Pd", "Pd", "Pd", "Pd", "Pd", "Pd", "Pd", "Pd", "Pd", "Pd", "Pd", "Pd", "Pd", "Pd", "Pd", "Pd", "Pd", "La", "La", "La", "La", "La", "La", "Pd", "Pd", "Pd", "Pd", "Pd", "Pd", "Pd", "Pd", "Pd", "Pd", "Pd", "Pd", "Pd", "Pd", "Pd", "Pd", "Pd", "Pd"], "cartesian_positions_angstrom": [[-9.508, -0.04, -15.988], [-5.587, -7.241, -15.922], [-7.513, 5.46, -15.827], [-7.524, -3.654, -15.664], [-3.705, -1.753, -15.542], [-8.396, -6.307, -15.508], [-4.616, -4.535, -15.481], [-5.62, 1.9, -15.464], [-8.681, 2.623, -15.374], [-2.58, 0.997, -15.397], [-6.706, -0.952, -15.261], [-10.452, -2.76, -15.344], [-6.802, 3.982, -13.629], [-4.635, 0.065, -13.515], [-5.49, -7.324, -13.48], [-4.122, -9.845, -13.162], [-8.381, -2.805, -13.132], [-1.989, -5.544, -13.162], [-7.183, 1.089, -13.059], [-6.53, -4.84, -13.102], [-5.02, 2.383, -12.912], [-3.729, -3.334, -12.876], [-2.195, -1.067, -13.001], [-4.23, -5.553, -12.318], [-9.332, -4.985, -12.459], [-2.678, 2.006, -11.994], [-1.351, -3.237, -11.868], [-7.928, -0.909, -11.871], [-6.138, -2.701, -11.77], [-8.034, 4.664, -11.732], [-7.587, -6.711, -11.835], [-4.206, -1.271, -11.697], [-6.535, 3.017, -11.066], [-3.454, -7.98, -11.033], [-3.997, -5.032, -9.845], [-5.825, 1.326, -9.609], [-1.905, 1.391, -9.69], [-1.901, -4.005, -9.669], [-6.024, -3.918, -9.676], [-9.591, -4.366, -9.664], [-3.856, 0.026, -9.698], [-7.761, 0.013, -9.652], [-7.636, -5.659, -9.662], [-7.787, 5.394, -9.494], [-3.874, -6.784, -7.988], [-9.663, -2.778, -7.803], [-5.789, -8.231, -7.762], [-5.8, 2.662, -7.705], [-1.961, -2.718, -7.701], [-5.848, -2.681, -7.692], [-7.793, -1.365, -7.732], [-3.886, -1.353, -7.751], [-7.726, -6.914, -7.694], [-7.734, 4.033, -7.62], [-3.861, 0.002, -5.804], [-5.8, -4.119, -5.812], [-7.744, -5.471, -5.812], [-5.809, 1.337, -5.76], [-7.742, 5.481, -5.769], [-1.965, -4.119, -5.8], [-3.872, -5.511, -5.871], [-1.919, 1.379, -5.803], [-7.764, 0.005, -5.798], [-9.689, -4.09, -5.827], [-5.804, -8.208, -3.869], [-3.869, -1.368, -3.869], [-5.804, -2.736, -3.869], [-7.738, -6.84, -3.869], [-9.673, -2.736, -3.869], [-7.738, 4.104, -3.869], [-1.935, -2.736, -3.869], [-3.869, -6.84, -3.869], [-5.804, 2.736, -3.869], [-7.738, -1.368, -3.869], [-3.869, -5.472, -1.935], [-1.935, 1.368, -1.935], [-3.869, 0.0, -1.935], [-5.804, -4.104, -1.935], [-7.738, 0.0, -1.935], [-9.673, -4.104, -1.935], [-7.738, 5.472, -1.935], [-1.935, -4.104, -1.935], [-7.738, -5.472, -1.935], [-5.804, 1.368, -1.935], [-1.935, -2.736, 0.0], [-3.869, -6.84, 0.0], [-5.804, -8.208, 0.0], [-3.869, -1.368, 0.0], [-5.804, 2.736, 0.0], [-7.738, -1.368, 0.0], [-9.673, -2.736, 0.0], [-7.738, 4.104, 0.0], [-5.804, -2.736, 0.0], [-7.738, -6.84, 0.0], [-7.738, 5.472, 1.935], [-1.935, -4.104, 1.935], [-3.869, -5.472, 1.935], [-1.935, 1.368, 1.935], [-7.738, -5.472, 1.935], [-5.804, 1.368, 1.935], [-7.738, 0.0, 1.935], [-9.673, -4.104, 1.935], [-3.869, 0.0, 1.935], [-5.804, -4.104, 1.935], [-9.673, -2.736, 3.869], [-7.738, 4.104, 3.869], [-1.935, -2.736, 3.869], [-3.869, -6.84, 3.869], [-5.804, -2.736, 3.869], [-7.738, -6.84, 3.869], [-5.804, 2.736, 3.869], [-7.738, -1.368, 3.869], [-5.804, -8.208, 3.869], [-3.869, -1.368, 3.869], [-7.737, -0.006, 5.815], [-9.68, -4.102, 5.809], [-7.745, 5.468, 5.82], [-1.932, -4.106, 5.806], [-3.873, 0.0, 5.804], [-5.806, -4.106, 5.803], [-7.743, -5.469, 5.802], [-5.81, 1.365, 5.791], [-3.871, -5.475, 5.82], [-1.938, 1.372, 5.815], [-3.876, -1.392, 7.722], [-7.752, -6.85, 7.719], [-7.738, -1.364, 7.76], [-3.872, -6.842, 7.768], [-7.744, 4.13, 7.78], [-5.824, 2.746, 7.715], [-9.665, -2.729, 7.746], [-1.927, -2.747, 7.75], [-5.822, -2.757, 7.752], [-5.812, -8.211, 7.765], [-3.899, 0.001, 9.627], [-7.795, -5.512, 9.666], [-7.722, -0.016, 9.727], [-5.822, 1.38, 9.626], [-3.892, -5.493, 9.726], [-7.69, 5.51, 9.743], [-5.85, -4.166, 9.675], [-1.942, -4.112, 9.697], [-1.937, 1.354, 9.705], [-9.64, -4.041, 9.707], [-3.926, -1.471, 11.522], [-1.796, -2.548, 11.486], [-7.875, -6.954, 11.552], [-5.886, -2.771, 11.58], [-9.552, -2.638, 11.642], [-6.007, 2.587, 11.683], [-3.872, -6.919, 11.694], [-7.677, 4.286, 11.73], [-5.921, -8.289, 11.684], [-7.652, -1.219, 11.776], [-4.689, 0.257, 12.872], [-3.569, -5.188, 13.269], [-7.042, 0.737, 13.223], [-1.561, -3.817, 13.42], [-7.88, -5.672, 13.496], [-5.693, -4.265, 13.465], [-2.64, 1.296, 13.58], [-9.497, -3.855, 13.632], [-7.502, 5.163, 14.671], [-3.437, -2.024, 15.208], [-5.336, -7.417, 15.279], [-9.054, -0.378, 15.446], [-5.156, 1.934, 15.425], [-8.255, 2.478, 15.493], [-6.084, -0.84, 15.529], [-4.33, -4.75, 15.651], [-7.303, -3.627, 15.705], [-10.252, -2.997, 15.733], [-8.211, -6.405, 15.856], [-2.35, 0.713, 15.825], [-6.453, 3.563, 17.438], [-2.432, -3.819, 17.503], [-1.427, -1.163, 17.48], [-3.38, -6.543, 17.561], [-5.275, -2.808, 17.579], [-7.245, 0.783, 17.559], [-4.348, -9.292, 17.576], [-4.336, -0.123, 17.575], [-6.186, -5.593, 17.648], [-7.163, -8.322, 17.646], [-9.29, -4.683, 17.69], [-8.232, -1.914, 17.738], [-3.374, -1.944, 19.67], [-9.227, -0.078, 19.729], [-7.246, -3.799, 19.757], [-5.278, -7.448, 19.718], [-11.158, -5.617, 19.679], [-5.339, 1.71, 19.662], [-2.432, 0.764, 19.664], [-8.23, 2.596, 19.664], [-6.291, -1.031, 19.702], [-4.346, -4.673, 19.69], [-10.155, -2.849, 19.726], [-8.225, -6.522, 19.643], [-1.465, -1.049, 21.78], [-7.252, 0.793, 21.794], [-5.293, -2.864, 21.802], [-3.388, -6.488, 21.814], [-9.193, -4.715, 21.778], [-7.269, -8.34, 21.783], [-4.361, -0.125, 21.788], [-2.432, -3.762, 21.817], [-8.226, -1.934, 21.789], [-6.268, -5.611, 21.801], [-4.359, -9.265, 21.788], [-6.283, 3.506, 21.778], [-3.376, -1.949, 23.925], [-9.163, -0.121, 23.921], [-7.264, -3.762, 23.851], [-5.31, -7.432, 23.872], [-11.142, -5.621, 23.867], [-5.332, 1.686, 23.917], [-2.425, 0.767, 23.899], [-8.22, 2.597, 23.904], [-6.294, -1.024, 23.89], [-4.334, -4.677, 23.958], [-10.155, -2.866, 23.843], [-8.231, -6.521, 23.897], [-1.426, -1.1, 26.022], [-7.279, 0.803, 26.129], [-5.407, -2.787, 25.976], [-3.309, -6.599, 25.97], [-9.211, -4.631, 25.903], [-7.214, -8.364, 25.95], [-4.402, -0.138, 26.032], [-2.308, -3.785, 26.064], [-8.214, -1.922, 26.051], [-6.298, -5.612, 25.898], [-4.335, -9.247, 25.967], [-6.355, 3.496, 26.007]]}}, {"contact_face": "(110)", "contact_strains_percent": [6.3, 6.3], "area_angstrom2": 84.7, "formula": "Al56La13P57Pd37", "electron_barrier_eV": 0.59, "hole_barrier_eV": 1.67, "interface_energy_J_per_m2": 0.29, "rough_electron_barriers_at_the_semiconductors_upper_and_lower_faces_from_the_field_in_its_middle_eV": [0.41, 0.77], "k_mesh": [4, 2, 1], "largest_force_eV_per_angstrom": 0.108, "relaxation_settled": true, "thickest_mixed_layer_angstrom": 3.4, "contact_atoms": 50, "contact_atoms_over_3.6_angstrom_from_the_semiconductors": 16, "structure_from_the_learned_potential": {"lattice_angstrom": [[7.738, 0.0, 0.0], [0.0, 10.944, 0.0], [1.913, -2.415, 38.703]], "species": ["Pd", "Pd", "Pd", "Pd", "Pd", "Pd", "P", "P", "La", "La", "La", "Pd", "Pd", "Pd", "Pd", "Pd", "P", "P", "P", "Al", "Pd", "Al", "Al", "Al", "Al", "Al", "Al", "P", "P", "Al", "P", "P", "P", "P", "P", "P", "Al", "Al", "Al", "Al", "Al", "Al", "Al", "Al", "P", "P", "P", "P", "Al", "P", "Al", "P", "Al", "P", "Al", "P", "Al", "P", "Al", "P", "Al", "P", "Al", "P", "Al", "P", "Al", "P", "Al", "P", "Al", "P", "Al", "P", "Al", "P", "Al", "P", "Al", "P", "Al", "P", "Al", "P", "Al", "P", "Al", "P", "Al", "P", "Al", "P", "Al", "P", "Al", "P", "Al", "P", "Al", "P", "Al", "P", "Al", "P", "P", "P", "P", "Al", "Al", "Al", "Al", "P", "Al", "P", "Al", "Al", "P", "Al", "P", "P", "La", "Pd", "P", "Al", "P", "P", "Pd", "Al", "Pd", "Pd", "P", "Pd", "Pd", "La", "Pd", "Al", "La", "La", "Al", "Pd", "Pd", "Pd", "Pd", "Pd", "Pd", "La", "La", "La", "Pd", "Pd", "Pd", "Pd", "Pd", "Pd", "Pd", "Pd", "Pd", "La", "La", "La", "Pd", "Pd", "Pd"], "cartesian_positions_angstrom": [[2.902, 1.979, -17.642], [2.156, 6.962, -17.608], [5.285, 9.109, -17.708], [7.508, 10.646, -17.493], [5.077, 3.572, -17.251], [7.585, 5.348, -17.321], [0.998, 1.421, -16.394], [3.386, 8.614, -16.374], [5.032, 0.555, -16.013], [2.404, 4.378, -15.906], [0.105, 7.902, -15.793], [7.282, 3.202, -15.483], [1.867, 10.397, -15.425], [5.576, 5.241, -15.177], [3.772, 8.864, -14.103], [1.541, 1.913, -13.977], [5.673, 7.197, -13.779], [6.515, 1.768, -13.727], [1.83, 6.57, -13.668], [7.57, 5.096, -13.647], [4.258, 2.585, -13.599], [0.206, 10.833, -13.575], [3.981, 5.574, -13.3], [3.199, 0.285, -13.311], [1.864, 8.034, -11.711], [1.984, 2.808, -11.736], [5.751, 8.194, -11.646], [7.724, 9.497, -11.643], [3.751, 9.545, -11.635], [5.944, 2.726, -11.563], [0.027, 4.179, -11.488], [3.976, 4.116, -11.475], [1.938, 1.401, -9.764], [5.82, 1.298, -9.699], [5.797, 6.892, -9.663], [1.953, 6.844, -9.661], [0.042, 10.918, -9.706], [3.836, 10.951, -9.68], [7.737, 5.535, -9.605], [3.894, 5.502, -9.576], [1.928, 2.73, -7.774], [5.811, 2.708, -7.754], [1.949, 8.221, -7.734], [5.812, 8.248, -7.727], [0.024, 9.588, -7.747], [3.87, 9.596, -7.739], [7.73, 4.097, -7.73], [3.878, 4.078, -7.709], [0.009, 0.004, -5.8], [5.807, 6.847, -5.813], [-0.0, 5.471, -5.798], [5.81, 1.363, -5.806], [3.867, 0.014, -5.795], [1.939, 6.838, -5.811], [3.874, 5.474, -5.791], [1.934, 1.378, -5.82], [1.935, 2.736, -3.869], [0.0, 9.576, -3.869], [1.935, 8.208, -3.869], [0.0, 4.104, -3.869], [5.804, 2.736, -3.869], [3.869, 9.576, -3.869], [5.804, 8.208, -3.869], [3.869, 4.104, -3.869], [3.869, 5.472, -1.935], [1.935, 1.368, -1.935], [3.869, 10.944, -1.935], [1.935, 6.84, -1.935], [0.0, 5.472, -1.935], [5.804, 1.368, -1.935], [0.0, 10.944, -1.935], [5.804, 6.84, -1.935], [5.804, 8.208, 0.0], [3.869, 4.104, 0.0], [5.804, 2.736, 0.0], [3.869, 9.576, 0.0], [1.935, 8.208, 0.0], [0.0, 4.104, 0.0], [1.935, 2.736, 0.0], [0.0, 9.576, 0.0], [0.0, 0.0, 1.935], [5.804, 6.84, 1.935], [0.0, 5.472, 1.935], [5.804, 1.368, 1.935], [3.869, 0.0, 1.935], [1.935, 6.84, 1.935], [3.869, 5.472, 1.935], [1.935, 1.368, 1.935], [1.935, 2.736, 3.869], [0.0, 9.576, 3.869], [1.935, 8.208, 3.869], [0.0, 4.104, 3.869], [5.804, 2.736, 3.869], [3.869, 9.576, 3.869], [5.804, 8.208, 3.869], [3.869, 4.104, 3.869], [3.854, 5.442, 5.824], [1.954, 1.393, 5.806], [3.885, 0.012, 5.792], [1.921, 6.796, 5.8], [-0.011, 5.432, 5.819], [5.794, 1.415, 5.829], [-0.004, 0.051, 5.764], [5.795, 6.782, 5.789], [7.729, 9.542, 7.625], [3.905, 9.49, 7.66], [7.719, 4.126, 7.812], [1.937, 8.232, 7.66], [1.892, 2.74, 7.752], [5.853, 8.158, 7.687], [5.78, 2.765, 7.795], [3.837, 4.173, 7.913], [7.629, 10.898, 9.52], [1.871, 1.204, 9.538], [3.857, 5.921, 9.59], [3.8, 10.746, 9.62], [5.699, 1.284, 9.623], [0.117, 5.466, 9.793], [1.818, 7.117, 9.743], [5.94, 6.956, 9.754], [3.641, 2.828, 11.09], [0.452, 1.7, 11.514], [0.67, 4.121, 11.686], [5.915, 8.574, 11.555], [3.786, 9.664, 11.759], [0.022, 10.15, 11.783], [2.646, 5.65, 11.714], [1.632, 8.216, 11.943], [5.493, 0.749, 12.111], [6.734, 6.214, 12.215], [4.714, 5.008, 12.823], [7.255, 8.734, 13.698], [1.189, 6.53, 13.877], [1.941, 0.225, 13.94], [4.09, 2.314, 14.031], [2.54, 4.423, 13.973], [6.948, 3.517, 14.097], [4.195, 7.612, 14.114], [5.757, 11.047, 14.405], [6.729, 6.566, 15.503], [4.508, 4.866, 15.562], [1.715, 8.579, 15.603], [1.74, 2.843, 15.711], [7.254, 1.254, 15.998], [4.052, 10.019, 15.825], [1.632, 5.726, 16.952], [4.35, 2.058, 17.022], [6.9, 9.276, 16.929], [4.269, 7.418, 17.012], [6.906, 3.872, 17.137], [1.814, 0.163, 17.031], [1.728, 3.0, 18.527], [4.31, 4.786, 18.34], [4.322, 10.255, 18.452], [6.702, 1.07, 18.685], [6.753, 6.532, 18.293], [1.76, 8.418, 18.403], [6.87, 3.903, 20.103], [1.69, 0.294, 19.88], [4.283, 7.574, 19.884], [1.765, 5.633, 19.849], [4.254, 2.083, 19.862], [7.02, 9.309, 19.778]]}, "structure_relaxed_in_r2scan": {"lattice_angstrom": [[7.738, 0.0, 0.0], [0.0, 10.944, 0.0], [1.886, -2.398, 38.75]], "species": ["Pd", "Pd", "Pd", "Pd", "Pd", "Pd", "P", "P", "La", "La", "La", "Pd", "Pd", "Pd", "Pd", "Pd", "P", "P", "P", "Al", "Pd", "Al", "Al", "Al", "Al", "Al", "Al", "P", "P", "Al", "P", "P", "P", "P", "P", "P", "Al", "Al", "Al", "Al", "Al", "Al", "Al", "Al", "P", "P", "P", "P", "Al", "P", "Al", "P", "Al", "P", "Al", "P", "Al", "P", "Al", "P", "Al", "P", "Al", "P", "Al", "P", "Al", "P", "Al", "P", "Al", "P", "Al", "P", "Al", "P", "Al", "P", "Al", "P", "Al", "P", "Al", "P", "Al", "P", "Al", "P", "Al", "P", "Al", "P", "Al", "P", "Al", "P", "Al", "P", "Al", "P", "Al", "P", "Al", "P", "P", "P", "P", "Al", "Al", "Al", "Al", "P", "Al", "P", "Al", "Al", "P", "Al", "P", "P", "La", "Pd", "P", "Al", "P", "P", "Pd", "Al", "Pd", "Pd", "P", "Pd", "Pd", "La", "Pd", "Al", "La", "La", "Al", "Pd", "Pd", "Pd", "Pd", "Pd", "Pd", "La", "La", "La", "Pd", "Pd", "Pd", "Pd", "Pd", "Pd", "Pd", "Pd", "Pd", "La", "La", "La", "Pd", "Pd", "Pd"], "cartesian_positions_angstrom": [[2.902, 2.056, -17.773], [2.126, 7.056, -17.595], [5.234, 9.187, -17.699], [7.52, 10.67, -17.515], [5.103, 3.645, -17.305], [7.567, 5.401, -17.374], [1.081, 1.419, -16.474], [3.359, 8.668, -16.387], [5.052, 0.693, -16.056], [2.431, 4.405, -15.952], [-0.031, 7.892, -15.72], [7.341, 3.203, -15.57], [1.885, 10.373, -15.45], [5.625, 5.192, -15.135], [3.971, 8.998, -14.204], [1.514, 1.956, -13.964], [5.591, 7.149, -13.76], [6.578, 1.81, -13.739], [1.78, 6.517, -13.669], [7.657, 4.941, -13.668], [4.255, 2.541, -13.606], [0.17, 10.803, -13.638], [3.936, 5.516, -13.322], [3.17, 0.294, -13.338], [1.855, 7.998, -11.744], [1.966, 2.809, -11.718], [5.758, 8.185, -11.664], [7.73, 9.495, -11.67], [3.744, 9.507, -11.698], [5.908, 2.705, -11.568], [-0.007, 4.144, -11.462], [3.951, 4.106, -11.458], [1.939, 1.382, -9.764], [5.807, 1.276, -9.703], [5.796, 6.896, -9.662], [1.944, 6.841, -9.666], [0.039, 10.905, -9.73], [3.833, 10.915, -9.73], [7.728, 5.529, -9.604], [3.892, 5.504, -9.577], [1.928, 2.721, -7.786], [5.805, 2.695, -7.77], [1.94, 8.216, -7.746], [5.806, 8.249, -7.736], [0.017, 9.591, -7.751], [3.86, 9.595, -7.754], [7.726, 4.087, -7.729], [3.876, 4.076, -7.708], [0.007, 0.004, -5.809], [5.804, 6.849, -5.812], [-0.004, 5.466, -5.806], [5.806, 1.363, -5.805], [3.863, 0.007, -5.811], [1.934, 6.838, -5.81], [3.872, 5.47, -5.799], [1.933, 1.379, -5.818], [1.935, 2.736, -3.869], [0.0, 9.576, -3.869], [1.935, 8.208, -3.869], [0.0, 4.104, -3.869], [5.804, 2.736, -3.869], [3.869, 9.576, -3.869], [5.804, 8.208, -3.869], [3.869, 4.104, -3.869], [3.869, 5.472, -1.935], [1.935, 1.368, -1.935], [3.869, 10.944, -1.935], [1.935, 6.84, -1.935], [0.0, 5.472, -1.935], [5.804, 1.368, -1.935], [0.0, 10.944, -1.935], [5.804, 6.84, -1.935], [5.804, 8.208, 0.0], [3.869, 4.104, 0.0], [5.804, 2.736, 0.0], [3.869, 9.576, 0.0], [1.935, 8.208, 0.0], [0.0, 4.104, 0.0], [1.935, 2.736, 0.0], [0.0, 9.576, 0.0], [0.0, 0.0, 1.935], [5.804, 6.84, 1.935], [0.0, 5.472, 1.935], [5.804, 1.368, 1.935], [3.869, 0.0, 1.935], [1.935, 6.84, 1.935], [3.869, 5.472, 1.935], [1.935, 1.368, 1.935], [1.935, 2.736, 3.869], [0.0, 9.576, 3.869], [1.935, 8.208, 3.869], [0.0, 4.104, 3.869], [5.804, 2.736, 3.869], [3.869, 9.576, 3.869], [5.804, 8.208, 3.869], [3.869, 4.104, 3.869], [3.87, 5.445, 5.826], [1.96, 1.398, 5.813], [3.889, 0.013, 5.798], [1.931, 6.796, 5.799], [0.001, 5.424, 5.84], [5.803, 1.414, 5.828], [0.007, 0.046, 5.775], [5.812, 6.788, 5.783], [7.765, 9.548, 7.635], [3.923, 9.496, 7.66], [7.736, 4.114, 7.84], [1.965, 8.22, 7.676], [1.919, 2.736, 7.776], [5.88, 8.171, 7.681], [5.803, 2.737, 7.813], [3.865, 4.167, 7.888], [7.675, 10.894, 9.543], [1.913, 1.215, 9.573], [3.881, 5.909, 9.562], [3.824, 10.736, 9.642], [5.725, 1.256, 9.644], [0.123, 5.44, 9.837], [1.817, 7.08, 9.751], [5.952, 6.956, 9.718], [3.704, 2.877, 11.106], [0.478, 1.704, 11.497], [0.728, 4.105, 11.753], [5.928, 8.533, 11.55], [3.801, 9.646, 11.762], [0.022, 10.091, 11.78], [2.719, 5.702, 11.698], [1.671, 8.232, 11.917], [5.633, 0.868, 12.185], [6.671, 6.145, 12.086], [4.681, 4.994, 12.94], [7.216, 8.712, 13.724], [1.141, 6.558, 13.824], [1.951, 0.202, 13.918], [4.007, 2.357, 14.016], [2.454, 4.443, 13.952], [6.919, 3.544, 14.121], [4.2, 7.633, 14.109], [5.739, 11.13, 14.463], [6.735, 6.567, 15.553], [4.446, 4.876, 15.581], [1.686, 8.542, 15.61], [1.739, 2.853, 15.733], [7.261, 1.302, 16.099], [4.034, 10.007, 15.807], [1.613, 5.759, 16.976], [4.331, 2.043, 16.982], [6.862, 9.281, 16.916], [4.241, 7.418, 17.025], [6.841, 3.931, 17.154], [1.814, 0.142, 17.002], [1.71, 3.129, 18.514], [4.256, 4.812, 18.356], [4.227, 10.24, 18.423], [6.539, 1.021, 18.732], [6.717, 6.557, 18.342], [1.734, 8.472, 18.423], [6.809, 3.961, 20.135], [1.668, 0.38, 19.873], [4.227, 7.607, 19.9], [1.661, 5.667, 19.933], [4.198, 2.222, 19.864], [7.023, 9.333, 19.779]]}}], "notes_on_the_results": {"notes": ["in all of its cells the two crystals have mixed, so the interface isn't abrupt: the barrier there is that of the mixed layer found, and not of the contact's own crystal and face, and the interface energy includes the heat of that reaction, as far as this thin cell and short search let it go", "the search could add or remove atoms at the chemical potentials given, as if from a reservoir, and the interface energy includes what that gained; had the two crystals been their only source, with pure elements left over, the same cells would give 0.64 J/m², or less if those elements reacted in turn"]}, "run_times": ["structure search with the learned potential PET-MAD, 2 runs (163 to 234 atoms): 879 to 1,076 s each on 16 vCPUs (AMD EPYC).", "r²SCAN relaxation in our DFT code, 2 runs (163 to 234 atoms): 334 to 600 s each on 16 vCPUs (AMD EPYC).", "r²SCAN single point in our DFT code (234 atoms): 666 s on 60 vCPUs (Intel Xeon).", "r²SCAN single point in our DFT code (163 atoms): 94 s on 16 vCPUs (AMD EPYC)."]}